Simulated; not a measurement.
{"formula": "Sc2Cr2Si2C", "space_group": "C2/m", "property": "magnetic moments under pressure", "method": {"name": "r²SCAN, from cells of slightly less and more volume with the shape and atoms relaxed, at 0 K", "program": "dft", "known_error": "In our tests of r²SCAN on three strongly magnetic metals, the net moment's fall with pressure was within 12% of the measured one in two of them, but three times too small in YFe₂, and in 29 crystals whose d ln m/d ln V was 1 or more, another meta-GGA found no magnetic order in half, and typically differed by a factor of two in the rest."}, "notes": ["The remaining notes are on the crystal's structure and ground state.", "r²SCAN can give a metal moments that are too large, or that the real one lacks, and can choose the wrong order."], "caution": "Some of these results are doubtful; see the notes after them.", "values": {"log_moment_slope_with_log_volume": 6.26, "hydrostatic_bulk_modulus_GPa": 108}, "structure": {"cell": {"a": 10.349, "b": 3.571, "c": 6.68, "beta": 124.7}, "sites": [["Sc", "4i", 0.4311, 0, 0.7169], ["Cr", "4i", 0.2068, 0, 0.079], ["Si", "4i", 0.1356, 0, 0.6605], ["C", "2a", 0, 0, 0]], "relaxed_in": "r²SCAN", "starting_structure": "a calculated one from the Open Quantum Materials Database"}, "ground_state": {"method": "r²SCAN", "program": "dft", "energy_above_hull_meV_per_atom": 0, "magnetic_order": "antiferromagnetic"}, "notes_on_the_results": {"notes": ["With 2% less and more volume (steps of 0.02 in ln V), and the shape and atoms relaxed, in the same magnetic order, the pressure changes by +2.15 and −2.18 GPa, which is a bulk modulus of 108 GPa. Each 1% of volume changes a by 0.39%, b by 0.38% and c by 0.33%, and the angles too.", "The integral of the spin density's size, which is 0.56 μB per atom, changes by −14.66% when squeezed and by +10.36% when stretched, so d ln m/d ln V is 6.26.", "Its elastic constants didn't settle whether the structure is mechanically stable, and these results are for it with its symmetry kept."]}, "run_times": {"this_property": ["r²SCAN relaxation in a fixed cell, 9 runs (7 atoms, 882 k-points, spin-polarised): from 30 s (1 step) to 60 s (5 steps) on 16 vCPUs (AMD EPYC), summing to 7.3 min."]}}